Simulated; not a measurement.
{"formula": "Sc2(SeO3)3", "space_group": "P6_3/m", "property": "point defect", "of": {"defect": "C on O's site", "site": ["O", "12i", 0.1678, 0.7489, 0.5783]}, "method": {"name": "HSE06 supercell at one k-point, with the atoms held where r²SCAN left them after a search in PBEsol, and corrected for its size", "program": "VASP 6.6.1, with our DFT code for the band gap and the permittivities, and pydefect 0.10.1 for the correction"}, "notes": ["The remaining notes are on the crystal's structure and ground state.", "The gap in r²SCAN is typically 20 to 30% too narrow, by our tests."], "caution": "Some of these results are doubtful; see the notes after them.", "structure": {"cell": {"a": 8.187, "c": 7.671}, "sites": [["Sc", "4f", "1/3", "2/3", 0.0449], ["Se", "6h", 0.3018, 0.0319, 0.25], ["O", "6h", 0.1275, 0.509, 0.25], ["O", "12i", 0.1678, 0.7489, 0.5783]], "relaxed_in": "r²SCAN", "starting_structure": "a measured one from the Crystallography Open Database"}, "values": {"host_band_gap_eV": 5.71, "stable_charges": [4, 2, 1, 0, -2], "further_charges_may_be_stable": true, "transition_levels": [{"charges": "+4/+2", "above_valence_band_eV": 1.49, "below_conduction_band_eV": 4.23}, {"charges": "+2/+1", "above_valence_band_eV": 2.19, "below_conduction_band_eV": 3.52}, {"charges": "+1/0", "above_valence_band_eV": 2.93, "below_conduction_band_eV": 2.78}, {"charges": "0/-2", "above_valence_band_eV": 3.94, "below_conduction_band_eV": 1.77}]}, "ground_state": {"method": "r²SCAN", "program": "our DFT code", "energy_above_hull_meV_per_atom": 0, "magnetic_order": "none"}, "notes_on_the_results": {"notes": ["Charges from +4 to −2 were calculated, in a supercell of 84 atoms whose images lie 11.2 Å apart. There, at one mean-value k-point, away from Γ, VASP relaxed 25 defect structures with PBEsol, and then, with r²SCAN, the best at each charge that the defect held. A relaxation stops, often at its first step in the second functional, once it is predicted to gain under 4 meV more in the first or 8 meV in the second, and that gain is counted. One that runs out of steps may have up to 50 meV left. The size correction (after Kumagai and Oba) uses a static permittivity of 7.5 to 9.1 by axis. Of two sites it is on the one that is lowest at a charge of −2, by 0.49 eV in PBEsol. Its other charges were started only there, and on another site its levels may differ.", "VASP then ran HSE06 on seven of the defect's structures and on the perfect cell, with the atoms held. Those are the states that were stable in r²SCAN or might become so, and the hybrid hasn't tested any other charge. The valence-band top is the perfect cell's highest level, moved by r²SCAN's step from its k-point to the true top, and the gap of 5.7 eV is HSE06's by our DFT code.", "As the Fermi level rises through the gap, the defect's charge goes from +4 to +2, then +1, then 0, then −2. (+4/+2) lies 1.49 eV above the valence-band top and 4.23 eV below the conduction-band bottom. It takes more than one electron at once (negative U), and there the charge +3 lies 0.25 eV higher. (+2/+1) lies 2.19 eV above the valence-band top and 3.52 eV below the conduction-band bottom. (+1/0) lies 2.93 eV above the valence-band top and 2.78 eV below the conduction-band bottom. (0/−2) lies 3.94 eV above the valence-band top and 1.77 eV below the conduction-band bottom. It takes more than one electron at once, but there the charge −1 lies 0.04 eV higher, so near that a negative U isn't shown.", "Counting from the valence-band top, the study from r²SCAN's energies, in the same gap, has (+4/+2) at 1.43 eV; (+2/+1) at 2.09 eV; (+1/0) at 2.86 eV; (0/−1) at 3.74 eV; (−1/−2) at 3.80 eV.", "At a charge of −2, it has 1 O at 1.24 Å, where O had 1 Se at 1.68 Å and 1 Sc at 2.02 Å (of which 1 Sc is now 2.26 Å away and 1 Se is now 1.92 Å away), and lies 1.3 Å off the site, and one Se atom has moved 1.5 Å off its site. At a charge of 0, it has 1 O at 1.26 Å, where O had 1 Se at 1.68 Å and 1 Sc at 2.02 Å (of which 1 Sc is now 2.48 Å away and 1 Se is now 1.94 Å away), and lies 1.3 Å off the site, and one O atom has moved 1.2 Å off its site. At a charge of +1, with one unpaired electron and 71% of the atoms' spin on one Se, it has 1 O at 1.18 Å, where O had 1 Se at 1.68 Å and 1 Sc at 2.02 Å (of which 1 Sc is now 2.47 Å away and 1 Se is now 2.30 Å away), and lies 1.0 Å off the site, and one Se atom has moved 1.0 Å off its site. At a charge of +2, it has 1 O at 1.16 Å, where O had 1 Se at 1.68 Å and 1 Sc at 2.02 Å (of which 1 Sc is now 2.48 Å away and 1 Se is now 2.58 Å away), and lies 1.0 Å off the site, and one Se atom has moved 1.4 Å off its site. At a charge of +4, it has 1 O at 1.15 Å, where O had 1 Se at 1.68 Å and 1 Sc at 2.02 Å (of which 1 Sc is now 2.50 Å away and 1 Se is now 3.26 Å away), and lies 1.0 Å off the site, and one O atom has moved 1.3 Å towards the defect's site.", "At a charge of +4, HSE06 leaves a force of 2.0 eV/Å, net of any in the perfect cell, on an atom, so that state might gain up to some tenths of an eV by relaxing.", "No charge more positive than +4 was calculated, though it may reach one, so a level may be missing. Only the nearest neighbours are listed, so longer bonds may be left out.", "HSE06 often makes so wide a gap too narrow, by a few tenths of an eV or, in the widest, by over 2 eV, so levels may lie further from one edge or both than is given, and one just inside the true gap may be missed."], "on_the_method": {"known_error": "Only two deep acceptors' levels were checked, which were 0.06 and 0.13 eV deeper than measured."}}, "run_times": {"this_property": ["Our DFT code, r²SCAN single point (28 atoms, 3×3×3 k-mesh): 9 s on 4 vCPUs (Intel Xeon 6975P-C).", "Our DFT code, HSE06 single point with band energies (28 atoms, 3×3×3 k-mesh, bands at 1 k-point): 2.0 min on 16 vCPUs (Intel Xeon).", "Our DFT code, r²SCAN single point with band energies (28 atoms, 4×4×4 k-mesh, bands at 4 k-points): 30 s on 4 vCPUs (Intel Xeon).", "Our DFT code, r²SCAN DFPT Γ-point phonons, permittivity and Born charges with their ground state (28 atoms, 3×3×3 k-mesh, further k-points of its own for the field's response): 78 s on 16 vCPUs (AMD EPYC).", "pydefect, finite-size charge corrections, 36 runs: 2 to 4 s each on 4 vCPUs (AMD EPYC), summing to 93 s.", "Its runs, timed or not, include those on the perfect crystal, and the semilocal search for the defect's structures."]}}